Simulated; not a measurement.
{"formula": "MgZnSeS", "space_group": "P3m1", "property": "Seebeck coefficient against doping and temperature", "of": {"carriers": "holes"}, "method": {"name": "Boltzmann equation at a constant relaxation time, on r²SCAN's bands with spin–orbit coupling", "program": "The DFT code and BoltzTraP2 26.3.1", "known_error": "In our only tests with gaps over 1 eV in r²SCAN, on three oxides and TiCoSb, whose gaps reach 2.2 eV, it fell short of all 14 measured coefficients, typically by a third."}, "notes": ["BoltzTraP2 interpolated the bands from 141 k-points that symmetry leaves distinct, and misses further points near the edges by about 1 meV.", "Each mass is that of one parabolic band with as many holes and the same conductivity or Seebeck coefficient.", "The values without an axis are for grains of all orientations side by side.", "While one sign of carrier conducts, the coefficient depends on how the relaxation time changes with energy, and not on its length. The second set of values has scattering in proportion to the density of states, which in doped crystals missed measurements by more, nearly always falling short, and sometimes had the wrong sign.", "Doping only moves the Fermi level in the static crystal's bands, which is crude at 10²¹ per cm³. Phonon drag and polarons are left out, and whether the crystal can be so doped or so heated isn't calculated.", "The remaining notes are on the crystal's structure and ground state.", "The gap in r²SCAN is typically 20 to 30% too narrow, by our tests."], "structure": {"cell": {"a": 4.017, "c": 6.525}, "sites": [["Mg", "1a", 0, 0, 0], ["Zn", "1b", "1/3", "2/3", 0.4746], ["Se", "1a", 0, 0, 0.6025], ["S", "1b", "1/3", "2/3", 0.116]], "relaxed_in": "r²SCAN", "starting_structure": "a calculated one, made by putting other elements into a structure from the Materials Project or the Crystallography Open Database and relaxing it with the learned potential PET-OMat"}, "values": {"net_doping_per_cm3": [1e+18, 1e+19, 1e+20, 1e+21], "seebeck_coefficient_microvolt_per_K": {"300 K": [475, 283, 126, 49], "600 K": [596, 400, 217, 92], "900 K": [670, 472, 282, 128]}, "seebeck_coefficient_with_scattering_by_density_of_states_microvolt_per_K": {"300 K": [394, 203, 58, 25], "600 K": [508, 312, 136, 49], "900 K": [581, 384, 198, 73]}, "seebeck_coefficient_by_axis_microvolt_per_K": {"a": {"300 K": [475, 283, 126, 49], "600 K": [596, 399, 217, 91], "900 K": [668, 471, 280, 125]}, "c": {"300 K": [479, 286, 129, 48], "600 K": [611, 415, 234, 105], "900 K": [702, 505, 316, 173]}}, "conductivity_over_relaxation_time_1e18_per_ohm_m_s": {"300 K": [0.043, 0.41, 3.3, 22], "600 K": [0.031, 0.31, 2.8, 22], "900 K": [0.026, 0.26, 2.5, 22]}, "conductivity_over_relaxation_time_by_axis_1e18_per_ohm_m_s": {"a": {"300 K": [0.062, 0.6, 4.8, 32], "600 K": [0.045, 0.44, 4.1, 32], "900 K": [0.038, 0.38, 3.6, 31]}, "c": {"300 K": [0.0043, 0.042, 0.34, 2.9], "600 K": [0.0034, 0.033, 0.31, 2.9], "900 K": [0.0032, 0.032, 0.31, 3.1]}}, "fermi_level_below_the_valence_band_top_eV": {"300 K": [-0.08, -0.02, 0.07, 0.26], "600 K": [-0.23, -0.11, 0.03, 0.24], "900 K": [-0.4, -0.22, -0.03, 0.22]}, "conductivity_mass_in_electron_masses": {"300 K": [0.66, 0.68, 0.85, 1.3], "600 K": [0.91, 0.92, 1.0, 1.3], "900 K": [1.1, 1.1, 1.1, 1.3]}, "seebeck_mass_in_electron_masses": {"300 K": [0.87, 0.89, 1.0, 1.7], "600 K": [1.1, 1.1, 1.2, 1.6], "900 K": [1.3, 1.3, 1.4, 1.6]}, "highest_power_factor_over_relaxation_time_1e10_W_per_m_K2_s": {"300 K": 5.4, "600 K": 19, "900 K": 35}, "doping_at_that_power_factor_per_cm3": {"300 K": 1e+21, "600 K": 1e+21, "900 K": 1e+21}, "seebeck_coefficient_at_that_power_factor_microvolt_per_K": {"300 K": 49, "600 K": 92, "900 K": 128}, "with_a_coefficient_of_at_least_100_microvolt_per_K": {"highest_power_factor_over_relaxation_time_1e10_W_per_m_K2_s": {"300 K": 5.3, "600 K": 18}, "doping_at_that_power_factor_per_cm3": {"300 K": 1e+20, "600 K": 8e+20}, "seebeck_coefficient_at_that_power_factor_microvolt_per_K": {"300 K": 128, "600 K": 101}}, "gap_of_these_bands_eV": 2.47}, "ground_state": {"method": "r²SCAN", "program": "dft", "energy_above_hull_meV_per_atom": 24, "magnetic_order": "none"}, "notes_on_the_results": {"notes": ["The bands have a gap of 2.47 eV, against a gap of 2.58 eV without spin–orbit coupling.", "Within 0.3 eV of their top, the valence bands have maxima at Γ (one valley) and at Γ (one valley, 0.16 eV lower).", "The highest power factor is sought among the dopings of 10¹⁷ to 10²¹ per cm³ that give the coefficient the carriers' own sign, and leave the Fermi level within 0.5 eV of the gap. At 300, 600 and 900 K it is still rising at one of those limits. At 300 and 600 K its coefficient is under 100 μV/K in size, so the carriers' own conduction of heat would leave a poor thermoelectric."]}, "run_times": {"this_property": ["r²SCAN+SOC single point with band energies, 4 runs (4 atoms, 144 k-points): from 11 s (bands at 12 k-points) to 15 s (bands at 47 k-points) on 4 vCPUs (AMD EPYC), summing to 56 s.", "BoltzTraP2, band interpolation and Boltzmann transport (4 atoms, 8 bands, 141 irreducible k-points): 15 s on 4 vCPUs (AMD EPYC).", "BoltzTraP2, band interpolation and search for valleys (4 atoms, 8 bands, 141 irreducible k-points): 16 s on 4 vCPUs (AMD EPYC).", "Together these used 5.8 vCPU-minutes."]}}